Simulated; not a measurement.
{"formula": "CaCu2Au10", "space_group": "Fmmm", "property": "Bader charges", "method": {"name": "r²SCAN, with Bader's analysis of the density", "program": "our DFT code", "known_error": "In our tests on over 100 crystals, our DFT code's and VASP's mean charges of an element differed by 0.01 e in the median, and by about 0.3 e at most, in perchlorates, where our DFT code's match a calculation with all the electrons."}, "notes": ["Sites are numbered by element in the order of the structure's list, and are given only where an element's atoms differ by 0.05 e or more.", "A Bader charge is not an oxidation state: in a salt it's usually smaller, and in an alloy it also counts how the atoms share the space.", "Our own script averages the atoms' charges, and gives any maximum of the density on a bond between two like atoms of a non-metal or metalloid to those atoms.", "Electrons between the atoms, as in an electride, count as an atom's unless the density has a maximum there.", "The values leave out spin–orbit coupling."], "structure": {"cell": {"a": 5.399, "b": 12.892, "c": 13.441}, "sites": [["Ca", "4a", 0, 0, 0], ["Cu", "8e", 0.25, 0.25, 0], ["Au", "8d", 0.25, 0, 0.25], ["Au", "16m", 0, 0.1114, 0.397], ["Au", "16m", 0, 0.1782, 0.1621]], "relaxed_in": "r²SCAN", "starting_structure": "a calculated one from the Alexandria database"}, "values": {"mean_charges_e": {"Ca": 1.52, "Cu": 0.33, "Au": -0.22}, "charges_of_unlike_sites_e": {"Au1": -0.12, "Au2": -0.27, "Au3": -0.21}, "mean_basin_volumes_Å3": {"Ca": 13.7, "Cu": 11.5, "Au": 19.7}}, "ground_state": {"method": "r²SCAN", "program": "our DFT code", "energy_above_hull_meV_per_atom": 17, "magnetic_order": "none"}, "run_times": {"this_property": ["Our DFT code, r²SCAN single point with Bader charges (13 atoms, 384 k-points): 20 s on 16 vCPUs (AMD EPYC)."]}}